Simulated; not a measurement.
{"formula": "Y3IrAg2In3", "space_group": "P-62m", "property": "electric field gradients and quadrupole couplings", "method": {"name": "r²SCAN", "program": "dft", "known_error": "These runs use's own PAW data, which differ from the ground state's."}, "notes": ["The gradients are for atoms at rest. Vzz is the tensor's principal value of largest size. A coupling is the size of eQVzz/h, for the isotope's tabulated quadrupole moment Q (Stone, IAEA, INDC(NDS)-0833, 2021).", "Spin–orbit coupling is left out, which can move the gradients at and beside Ir and In. In our tests it moved some heavy elements' by next to nothing, and Bi's in Bi₂Se₃ by over half."], "caution": "Some of these results are doubtful; see the notes after them.", "values": {"sites": {"Y": {"Vzz_1e21_V_per_m2": 2.22, "asymmetry": 0.36}, "Ir": {"Vzz_1e21_V_per_m2": 14.1, "asymmetry": 0.0, "Vzz_axis": "along c", "isotope": "191Ir", "quadrupole_coupling_size_MHz": 279, "highest_NQR_line_MHz": 140}, "Ag": {"Vzz_1e21_V_per_m2": 9.09, "asymmetry": 0.0}, "In": {"Vzz_1e21_V_per_m2": 2.09, "asymmetry": 0.64, "isotope": "115In", "quadrupole_coupling_size_MHz": 39.1, "highest_NQR_line_MHz": 6.29}}}, "structure": {"cell": {"a": 7.666, "c": 4.004}, "sites": [["Y", "3f", 0.3915, 0, 0], ["Ir", "1a", 0, 0, 0], ["Ag", "2d", "1/3", "2/3", 0.5], ["In", "3g", 0.7452, 0, 0.5]], "relaxed_in": "r²SCAN", "starting_structure": "a calculated one from the Open Quantum Materials Database"}, "ground_state": {"method": "r²SCAN", "program": "dft", "energy_above_hull_meV_per_atom": 25, "magnetic_order": "none"}, "notes_on_the_results": {"notes": ["By Löwdin's projections in the DFT code, Ir's d orbitals hold 8.18 electrons, and dxy + dx²−y² − (dxz + dyz)/2 − dz² is +0.06, with z along the axis of Vzz. These counts move charge from anions to cations, so they compare only between sites with like neighbours, and to about 0.03 electron. A positive imbalance makes Vzz more positive, but uneven p orbitals, which aren't counted, often outweigh it.", "The gradient at Ir is less sure than the known error says.", "At Y, Ag and In, a coarser mesh of k-points may change the gradient by up to a quarter, or by 0.04 × 10²¹ V/m² where it is small."]}, "run_times": {"this_property": ["r²SCAN single point with electric field gradients (9 atoms, 2,420 k-points): 2.2 min on 4 vCPUs (Intel Xeon).", "r²SCAN single point with electric field gradients on a coarser k-mesh as a check (9 atoms, 1,296 k-points): 52 s on 4 vCPUs (Intel Xeon).", "r²SCAN single point (9 atoms, 588 k-points): 44 s on 4 vCPUs (AMD EPYC).", "Together these used 15 vCPU-minutes."]}}